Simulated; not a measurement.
{"formula": "K4MnMo4O15", "space_group": "P-3", "property": "band gap and magnetic moments under pressure", "method": {"name": "r²SCAN+U (U = 1.7 eV on Mn and 2.7 eV on Mo), from cells of slightly less and more volume with the shape and atoms relaxed, at 0 K", "program": "dft", "known_error": "In our tests of r²SCAN on nine mostly stiff crystals without moments, the gap's dE/d ln V was on average 1.0 eV from the measured one and its dE/dP 7 meV per GPa, though a soft crystal's error per GPa can be many times that, and those tests say nothing of a magnet's slopes."}, "notes": ["The remaining notes are on the crystal's structure and ground state.", "In our tests on oxides of divalent Mn or Ni, the gap in r²SCAN with a U was mostly too narrow, by up to 1.8 eV.", "r²SCAN+U can choose the wrong magnetic order, or give one to a crystal that really has none."], "caution": "Some of these results are doubtful; see the notes after them.", "structure": {"cell": {"a": 10.374, "c": 8.169}, "sites": [["K", "1a", 0, 0, 0], ["K", "1b", 0, 0, 0.5], ["K", "6g", 0.0889, 0.3917, 0.1384], ["Mn", "2d", "1/3", "2/3", 0.464], ["Mo", "2d", "1/3", "2/3", 0.8599], ["Mo", "6g", 0.0178, 0.3406, 0.6391], ["O", "6g", 0.0085, 0.2172, 0.7916], ["O", "6g", 0.017, 0.2744, 0.4437], ["O", "6g", 0.1409, 0.6361, 0.3388], ["O", "6g", 0.1757, 0.6548, 0.9511], ["O", "6g", 0.1875, 0.519, 0.6622]], "relaxed_in": "r²SCAN+U (U = 1.7 eV on Mn and 2.7 eV on Mo)", "starting_structure": "a calculated one from the Materials Project"}, "values": {"gap_slope_with_pressure_meV_per_GPa": null, "gap_slope_with_log_volume_eV": null, "least_direct_gap_slope_with_log_volume_eV": 1.74, "log_moment_slope_with_log_volume": 0.03, "hydrostatic_bulk_modulus_GPa": 39.9}, "ground_state": {"method": "r²SCAN+U", "program": "dft", "energy_above_hull_meV_per_atom": 0, "band_gap_eV": 3.12, "magnetic_order": "antiferromagnetic"}, "notes_on_the_results": {"notes": ["With 2% less and more volume (steps of 0.02 in ln V), and the shape and atoms relaxed, in the same magnetic order, the pressure changes by +0.85 and −0.75 GPa, which is a bulk modulus of 39.9 GPa. Each 1% of volume changes a by 0.22% and c by 0.57%.", "The r²SCAN+U gap changes by −40 meV when squeezed and by +32 meV when stretched. Those make no single slope, as the top of the valence bands moves to another k-point when squeezed. The squeezed side alone gives a dE/d ln V of 2.00 eV and the stretched side 1.58, and neither counts as a result.", "The least direct gap changes by −37 meV when squeezed and by +33 meV when stretched, so its dE/d ln V is 1.74 eV and its dE/dP is −43.7 meV per GPa.", "The integral of the spin density's size, which is 0.21 μB per atom, changes by −0.06% when squeezed and by +0.06% when stretched, so d ln m/d ln V is 0.03."]}, "run_times": {"this_property": ["r²SCAN+U relaxation in a fixed cell, 5 runs (48 atoms, 80 k-points, spin-polarised): from 2.7 min (4 steps) to 6.5 min (6 steps) on 16 vCPUs (Intel Xeon), summing to 20 min.", "r²SCAN+U single point with band energies, 3 runs (48 atoms, 80 k-points, spin-polarised): from 79 s to 2.1 min (both of those: bands at 28 k-points) on 16 vCPUs, summing to 5.2 min.", "Together these used 6.8 vCPU-hours."]}}